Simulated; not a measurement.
{"formula": "Ag2HgSiS4", "space_group": "Pmn2_1", "property": "point defect", "of": {"defect": "interstitial H"}, "method": {"name": "HSE06 supercell at one k-point, with the atoms held where r²SCAN left them after a search in PBEsol, and corrected for its size", "program": "VASP 6.6.1, with our DFT code for the band gap and the permittivities, and pydefect 0.10.1 for the correction", "known_error": "Hydrogen's levels were 0.09 eV from measured ones on average in eight semiconductors."}, "notes": ["Charges from +1 to −1 were calculated, in a supercell of 48 atoms whose images lie 9.7 Å apart. There, at one mean-value k-point, away from Γ, VASP relaxed twelve defect structures with PBEsol, and then, with r²SCAN, the best at each charge that the defect held. A relaxation stops, often at its first step in the second functional, once it is predicted to gain under 4 meV more in the first or 8 meV in the second, and that gain is counted. One that runs out of steps may have up to 50 meV left. The size correction (after Kumagai and Oba) uses a static permittivity of 9.7 to 16.7 by axis.", "VASP then ran HSE06 on three of the defect's structures and on the perfect cell, with the atoms held. Those are the states that were stable in r²SCAN or might become so, and the hybrid hasn't tested any other charge. The valence-band top is the perfect cell's highest level, moved by r²SCAN's step from its k-point to the true top, and the gap of 1.7 eV is HSE06's by our DFT code. These values leave out spin–orbit coupling, which hardly changes the ground state's gap.", "Only its likeliest places were calculated, so a lower one may have been missed. Only the nearest neighbours are listed, so longer bonds may be left out.", "The remaining notes are on the crystal's structure and ground state.", "r²SCAN puts Cu's and Ag's filled d levels too high, so such a compound's gap is typically 0.6 to 1.1 eV too narrow, and can close."], "values": {"host_band_gap_eV": 1.65, "stable_charges": [1, -1], "transition_levels": [{"charges": "+1/-1", "above_valence_band_eV": 1.52, "below_conduction_band_eV": 0.14}]}, "structure": {"cell": {"a": 7.665, "b": 7.04, "c": 6.636}, "sites": [["Ag", "4b", 0.2412, 0.1707, 0], ["Hg", "2a", 0, 0.3673, 0.4858], ["Si", "2a", 0, 0.6756, 0.9825], ["S", "2a", 0, 0.3913, 0.8726], ["S", "2a", 0, 0.6852, 0.3037], ["S", "4b", 0.2252, 0.827, 0.8778]], "relaxed_in": "r²SCAN", "starting_structure": "a guess, made by putting other elements into another crystal's structure, and relaxing or resizing it with learned potentials"}, "ground_state": {"method": "r²SCAN", "program": "our DFT code", "energy_above_hull_meV_per_atom": 0, "magnetic_order": "none"}, "notes_on_the_results": {"notes": ["As the Fermi level rises through the gap, the defect's charge goes from +1 to −1. (+1/−1) lies 1.52 eV above the valence-band top and 0.14 eV below the conduction-band bottom. It takes more than one electron at once (negative U), and there the charge 0 lies 0.12 eV higher by a hydrogen-like estimate.", "Counting from the valence-band top, the study from r²SCAN's energies, in the same gap, has (+1/−1) at 1.36 eV.", "At a charge of +1, it has 1 S at 1.37 Å, and one Ag atom has moved 1.0 Å away from it. At a charge of −1, it has 1 Hg at 1.66 Å."]}, "run_times": {"this_property": ["Our DFT code, r²SCAN single point (16 atoms, 36 k-points): 14 s on 4 vCPUs (AMD EPYC).", "Our DFT code, HSE06 single point (16 atoms, 54 k-points): 2.8 min on 16 vCPUs (AMD EPYC).", "Our DFT code, r²SCAN single point with band energies (16 atoms, 54 k-points, bands at 4 k-points): 20 s on 4 vCPUs (AMD EPYC).", "Our DFT code, r²SCAN DFPT Γ-point phonons, permittivity and Born charges with their ground state (16 atoms, 72 k-points, 294-point k-mesh for the density and further k-points of its own for the field's response): 4.0 min on 16 vCPUs (AMD EPYC).", "Our DFT code, r²SCAN DFPT Γ-point phonons with their ground state (16 atoms, 250 k-points): 3.8 min on 16 vCPUs (AMD EPYC).", "pydefect, finite-size charge corrections, 20 runs: 2 to 3 s each on 4 vCPUs, summing to 48 s.", "Its runs, timed or not, include those on the perfect crystal, and the semilocal search for the defect's structures."]}}